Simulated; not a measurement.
{"material": "amorphous SiO₂/largely crystalline HfO₂ with an oxide layer of 75% Mg and 25% Ge", "family": "dipole layers between amorphous silica and largely crystalline hafnia", "design": {"dopant": "Ge", "codopant": "Mg", "share": 75}, "added_cations_1e14_per_cm2": {"Ge": 1.81, "Mg": 5.44}, "method": "Learned potentials made this structure. NEP89 quenched the two films, and PET-MAD relaxed them, and then, with every mass set to 25 u, melted the middle of the stack at 5000 K, held it at 3200 K for 4.5 ps, cooled it to 1400 K in 9 ps and then to 100 K, and relaxed it. r²SCAN at 500 eV (PAW, Γ point, dipole correction) then relaxed it for up to 12 steps, towards 0.12 eV/Å. Atoms tagged 0 stayed where the potentials put them, and those tagged 2 moved as one body. The undoped stacks' and crystalline oxides' values were calculated beforehand in the DFT code, with the same PAW files. A threshold shift is the vacuum step of a blank, which is the same stack with a layer of HfO₂, less this stack's.", "check_against_measurements": "This method missed its check: for six elements, differences between mean shifts were 0.32 V off, where 0.25 was allowed and predicting no change gives 0.44. That supports a large change's direction, and not its size. The other quantities are unchecked. No measured shift was compared for Ge.", "limits": "There is no silicon channel, gate metal or fixed charge, and the layer was put at the interface by hand. The potentials have no explicit long-range electrostatics. PET-MAD's energies favour large dipoles more than r²SCAN's do, so it probably exaggerates differences between layers. The slab's free faces can set its gap. The melt's height is fixed by an assumed volume for each oxide, which the added thickness mostly repeats.", "note": "This is one small glass. Its step scatters from glass to glass by 0.6 to 1.2 V, depending on the layer, so only the mean of many is a prediction. A state's shares are as the DFT code divides it among the atoms, and another division would give other shares.", "zero_of_the_shifts": "The blank only adds HfO₂ to HfO₂, which should shift nothing, yet its vacuum step lies 0.26 ± 0.05 V from that of the stack with no layer, for an unknown cause. So the zero of these shifts is unsure by about that much, and those from the blank were mostly more negative than the measured ones.", "threshold_shift_of_all_cells_V": {"mean": -0.305, "standard_error": 0.086, "cells": 127, "mean_from_the_stack_with_no_layer": -0.042}, "r2SCAN": {"vacuum_step_hafnia_less_silica_eV": -1.722, "slab_gap_eV": 4.021, "highest_filled_state_shares": {"O": 0.93, "Si": 0.01, "Hf": 0.06, "Ge": 0.0, "Mg": 0.01}, "lowest_empty_state_shares": {"O": 0.4, "Si": 0.0, "Hf": 0.59, "Ge": 0.0, "Mg": 0.0}, "threshold_shift_V": 0.552, "largest_force_left_eV_per_angstrom": 0.064, "dopants": {"Ge": {"effective_coordination_number": 3.91, "oxygen_bond_angstrom": 1.752, "share_of_its_oxygens_on_Si": 0.62, "share_of_its_oxygens_on_Hf": 0.25}, "Mg": {"effective_coordination_number": 4.26, "oxygen_bond_angstrom": 2.045, "share_of_its_oxygens_on_Si": 0.4, "share_of_its_oxygens_on_Hf": 0.64}}, "Si_O_Si_bridges": 41, "oxygens_on_one_Si": 14, "O_O_bonds": 0}, "structure_from_the_learned_potentials": {"cell_angstrom": [10.5, 10.5, 28.0], "elements": "O O O O O Si Si O O O O O O O Si O O Si O O O Si Si Si Si O O Si O O O Si O Si O O O O O O O Si O O O Si O Si O O Si Si O O Si O Si O O Si Si O O O Si O Si O O Si O Si Hf Hf Hf Hf Hf O O O O Hf O O Hf O Hf Hf Hf O O O O Hf O Hf O O O O O O O O O O O O O O O Hf Hf O Hf O Hf O O O Hf O Hf O O O O Hf O Hf O Hf Hf Hf O O O O O O O O O Hf Ge Ge O Mg Mg O Mg O O Mg O O O Mg O O Mg O", "tags": "111011110011111000011110100010110000011011011000010000010010110001100001212121212122212122111222111222212211211212212212111122111111212212212211111111111111111111", "positions_angstrom": [[2.764, 9.802, 10.498], [5.263, 6.51, 11.708], [2.102, 4.424, 9.946], [6.349, 4.383, 5.66], [7.06, 8.778, 9.375], [4.268, 7.085, 12.878], [1.647, 3.916, 11.458], [3.959, 5.833, 13.974], [3.03, 7.819, 6.012], [0.044, 4.913, 8.391], [10.052, 0.45, 9.725], [7.866, 9.33, 11.878], [9.799, 5.922, 14.616], [6.59, 4.325, 10.706], [2.577, 9.446, 12.063], [4.617, 9.996, 6.181], [5.6, 1.878, 5.666], [1.66, 4.864, 8.447], [2.139, 3.711, 7.415], [2.973, 7.836, 12.213], [7.857, 6.782, 11.087], [6.385, 2.698, 10.843], [2.657, 9.857, 8.914], [7.954, 4.515, 5.924], [6.455, 5.967, 10.686], [3.749, 8.804, 8.361], [10.024, 2.492, 7.346], [2.183, 3.877, 5.794], [4.934, 2.343, 10.184], [4.959, 3.397, 7.74], [0.664, 1.358, 14.27], [9.129, 1.601, 10.408], [3.728, 3.622, 5.364], [8.817, 10.15, 6.06], [9.662, 0.844, 5.329], [1.021, 2.878, 5.198], [1.15, 9.013, 8.359], [4.998, 3.451, 14.211], [6.241, 6.397, 9.127], [2.187, 6.271, 7.852], [0.371, 4.653, 12.027], [3.567, 4.239, 13.846], [5.723, 0.973, 8.139], [9.554, 8.44, 9.869], [1.022, 9.942, 12.305], [6.803, 7.678, 8.211], [1.872, 5.429, 5.385], [10.202, 9.527, 8.843], [5.679, 7.827, 7.042], [1.87, 8.926, 14.931], [5.149, 3.364, 6.112], [10.038, 2.383, 5.718], [9.385, 9.998, 7.562], [8.171, 4.303, 7.54], [5.798, 0.552, 6.557], [3.171, 0.952, 8.547], [9.48, 3.697, 8.288], [8.848, 3.365, 5.178], [10.322, 3.357, 15.545], [4.233, 8.568, 6.847], [8.091, 8.403, 10.628], [9.467, 3.072, 9.778], [7.244, 10.468, 6.177], [8.555, 5.945, 5.408], [9.135, 7.288, 6.127], [3.036, 4.122, 12.34], [4.548, 1.962, 8.649], [8.223, 7.359, 7.486], [0.26, 7.228, 6.305], [1.817, 6.752, 6.34], [8.934, 8.699, 5.326], [10.186, 4.956, 15.772], [0.929, 1.432, 22.386], [4.958, 5.005, 18.597], [3.524, 3.182, 21.301], [10.181, 8.258, 18.72], [8.772, 6.682, 21.278], [3.856, 5.552, 16.973], [2.407, 4.931, 21.005], [6.264, 10.026, 18.144], [7.652, 4.933, 20.993], [1.61, 2.208, 15.923], [4.894, 3.186, 22.774], [7.336, 10.176, 22.811], [6.188, 1.43, 22.397], [9.426, 10.129, 19.167], [3.524, 6.684, 21.298], [7.384, 3.173, 17.38], [8.77, 10.182, 21.277], [2.081, 3.18, 22.822], [6.574, 7.843, 16.266], [1.121, 8.516, 17.434], [0.435, 0.753, 16.827], [6.189, 4.932, 22.394], [10.139, 3.182, 22.753], [0.933, 4.929, 22.388], [8.971, 3.227, 19.062], [8.417, 1.392, 17.211], [0.897, 3.029, 18.079], [4.934, 1.438, 20.815], [4.934, 8.432, 20.814], [7.338, 6.682, 22.808], [2.079, 6.682, 22.814], [6.168, 6.827, 18.783], [7.653, 8.431, 20.99], [10.181, 1.435, 20.796], [3.739, 3.197, 19.078], [8.877, 8.348, 17.139], [10.182, 8.436, 20.798], [6.522, 2.302, 12.442], [3.853, 10.281, 19.164], [6.19, 8.429, 22.392], [7.648, 6.62, 17.458], [7.337, 3.183, 22.81], [0.933, 8.433, 22.385], [3.654, 6.766, 19.173], [3.522, 10.185, 21.297], [4.893, 10.185, 22.769], [9.442, 1.478, 12.036], [2.078, 10.182, 22.818], [3.604, 9.585, 14.973], [8.949, 6.58, 19.107], [4.891, 1.602, 18.743], [6.274, 3.27, 19.032], [10.14, 6.683, 22.752], [4.893, 6.684, 22.774], [1.011, 6.504, 19.049], [4.946, 8.594, 18.642], [6.061, 10.437, 14.991], [2.339, 6.856, 17.537], [7.469, 4.985, 13.263], [10.468, 4.776, 18.653], [8.77, 3.183, 21.278], [10.012, 1.46, 18.5], [2.406, 1.434, 21.003], [10.181, 4.93, 20.8], [7.469, 2.688, 15.081], [2.408, 8.436, 21.004], [4.932, 4.937, 20.815], [5.691, 2.07, 16.995], [10.137, 10.188, 22.751], [7.652, 1.431, 20.999], [3.913, 8.269, 16.888], [7.347, 9.752, 16.421], [0.632, 1.142, 12.526], [6.762, 3.535, 13.713], [7.503, 1.677, 10.221], [9.322, 5.449, 12.8], [5.131, 1.692, 15.227], [4.818, 8.046, 14.072], [9.263, 1.642, 15.259], [0.909, 5.477, 16.765], [2.569, 3.671, 14.952], [4.928, 6.769, 15.69], [3.533, 10.272, 13.066], [3.305, 1.014, 15.777], [8.785, 10.212, 14.992], [0.227, 9.479, 15.786], [6.422, 4.991, 17.01], [1.513, 2.252, 11.503], [7.443, 10.275, 13.433], [9.004, 4.935, 17.042]]}, "structure_after_r2SCAN": {"cell_angstrom": [10.5, 10.5, 28.0], "elements": "O O O O O Si Si O O O O O O O Si O O Si O O O Si Si Si Si O O Si O O O Si O Si O O O O O O O Si O O O Si O Si O O Si Si O O Si O Si O O Si Si O O O Si O Si O O Si O Si Hf Hf Hf Hf Hf O O O O Hf O O Hf O Hf Hf Hf O O O O Hf O Hf O O O O O O O O O O O O O O O Hf Hf O Hf O Hf O O O Hf O Hf O O O O Hf O Hf O Hf Hf Hf O O O O O O O O O Hf Ge Ge O Mg Mg O Mg O O Mg O O O Mg O O Mg O", "tags": "111011110011111000011110100010110000011011011000010000010010110001100001212121212122212122111222111222212211211212212212111122111111212212212211111111111111111111", "positions_angstrom": [[2.677, 9.979, 10.404], [5.28, 6.616, 11.554], [2.139, 4.454, 9.916], [6.349, 4.383, 5.66], [7.044, 8.811, 9.341], [4.309, 7.284, 12.679], [1.598, 4.003, 11.399], [3.99, 6.065, 13.781], [3.03, 7.819, 6.012], [0.044, 4.913, 8.391], [10.056, 0.46, 9.712], [7.878, 9.427, 11.792], [9.769, 6.241, 14.25], [6.574, 4.317, 10.579], [2.554, 9.587, 11.954], [4.617, 9.996, 6.181], [5.6, 1.878, 5.666], [1.66, 4.864, 8.447], [2.139, 3.711, 7.415], [2.994, 7.994, 12.033], [7.914, 6.832, 11.011], [6.386, 2.699, 10.733], [2.638, 9.888, 8.831], [7.954, 4.515, 5.924], [6.504, 5.972, 10.655], [3.749, 8.804, 8.361], [10.024, 2.492, 7.346], [2.183, 3.877, 5.794], [4.911, 2.318, 10.159], [4.959, 3.397, 7.74], [0.751, 1.484, 14.162], [9.108, 1.601, 10.356], [3.728, 3.622, 5.364], [8.817, 10.15, 6.06], [9.662, 0.844, 5.329], [1.021, 2.878, 5.198], [1.15, 9.013, 8.359], [5.079, 3.693, 13.913], [6.291, 6.387, 9.094], [2.187, 6.271, 7.852], [0.306, 4.76, 11.884], [3.631, 4.478, 13.7], [5.723, 0.973, 8.139], [9.563, 8.442, 9.852], [0.984, 10.011, 12.256], [6.803, 7.678, 8.211], [1.872, 5.429, 5.385], [10.202, 9.527, 8.843], [5.679, 7.827, 7.042], [2.017, 9.011, 14.725], [5.149, 3.364, 6.112], [10.038, 2.383, 5.718], [9.385, 9.998, 7.562], [8.171, 4.303, 7.54], [5.798, 0.552, 6.557], [3.157, 0.976, 8.42], [9.48, 3.697, 8.288], [8.848, 3.365, 5.178], [10.494, 3.701, 15.17], [4.233, 8.568, 6.847], [8.088, 8.465, 10.578], [9.439, 3.085, 9.777], [7.244, 10.468, 6.177], [8.555, 5.945, 5.408], [9.135, 7.288, 6.127], [2.969, 4.239, 12.278], [4.529, 1.961, 8.611], [8.223, 7.359, 7.486], [0.26, 7.228, 6.305], [1.817, 6.752, 6.34], [8.934, 8.699, 5.326], [10.261, 5.297, 15.388], [1.007, 1.836, 22.007], [5.028, 5.395, 18.229], [3.602, 3.586, 20.922], [10.26, 8.672, 18.347], [8.85, 7.086, 20.899], [3.909, 5.92, 16.644], [2.485, 5.335, 20.627], [6.33, 10.436, 17.764], [7.73, 5.337, 20.615], [1.687, 2.528, 15.812], [4.973, 3.59, 22.396], [7.415, 10.58, 22.432], [6.267, 1.834, 22.019], [9.421, 10.513, 18.82], [3.603, 7.088, 20.92], [7.455, 3.577, 17.005], [8.848, 10.586, 20.898], [2.159, 3.584, 22.444], [6.692, 8.217, 15.886], [1.254, 8.977, 17.165], [0.501, 1.064, 16.633], [6.267, 5.336, 22.016], [10.217, 3.586, 22.374], [1.011, 5.333, 22.009], [9.047, 3.651, 18.714], [8.479, 1.79, 16.886], [0.969, 3.407, 17.723], [5.012, 1.842, 20.437], [5.012, 8.836, 20.436], [7.416, 7.086, 22.43], [2.158, 7.086, 22.436], [6.274, 7.221, 18.398], [7.731, 8.835, 20.612], [10.259, 1.839, 20.418], [3.807, 3.582, 18.7], [8.973, 8.734, 16.781], [10.26, 8.84, 20.419], [6.639, 2.361, 12.347], [3.933, 10.672, 18.8], [6.269, 8.833, 22.014], [7.758, 7.004, 17.07], [7.415, 3.587, 22.432], [1.011, 8.837, 22.007], [3.734, 7.177, 18.804], [3.6, 10.589, 20.919], [4.971, 10.589, 22.391], [9.392, 1.495, 11.998], [2.156, 10.587, 22.44], [3.709, 9.816, 14.769], [9.049, 6.953, 18.718], [4.963, 1.982, 18.349], [6.342, 3.672, 18.654], [10.218, 7.087, 22.374], [4.971, 7.088, 22.396], [1.099, 6.892, 18.663], [5.054, 8.983, 18.305], [6.097, 10.792, 14.667], [2.404, 7.274, 17.144], [7.401, 5.242, 12.877], [10.539, 5.19, 18.279], [8.848, 3.587, 20.899], [10.031, 1.84, 18.198], [2.484, 1.838, 20.624], [10.26, 5.334, 20.421], [7.669, 3.135, 14.822], [2.486, 8.84, 20.626], [5.01, 5.341, 20.436], [5.748, 2.492, 16.604], [10.215, 10.592, 22.373], [7.731, 1.835, 20.621], [4.061, 8.612, 16.566], [7.431, 10.129, 16.042], [0.629, 1.219, 12.438], [6.824, 3.78, 13.454], [7.486, 1.643, 10.131], [9.275, 5.779, 12.444], [5.053, 1.958, 14.931], [4.897, 8.282, 13.811], [9.364, 2.027, 14.97], [0.958, 5.894, 16.368], [2.767, 3.919, 14.906], [5.097, 7.028, 15.412], [3.512, 10.498, 12.871], [3.335, 1.224, 15.613], [8.856, 10.628, 14.668], [0.398, 9.924, 15.389], [6.483, 5.406, 16.604], [1.454, 2.345, 11.41], [7.564, 10.793, 13.063], [9.085, 5.266, 16.66]]}, "run_times": ["melt and quench of 2 cells with the learned potential PET-MAD, 64 runs (162 atoms): 1,965 to 5,062 s each on 4 vCPUs (AMD EPYC, Intel Xeon).", "r²SCAN relaxation, 128 runs (162 atoms): 95 to 1,274 s each on 16 vCPUs (AMD EPYC, Intel Xeon).", "HSE06 single point, 3 runs (162 atoms): 422 to 584 s each on 16 vCPUs (AMD EPYC)."]}